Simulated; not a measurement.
{"material": "amorphous SiO₂/largely crystalline HfO₂ with an oxide layer of 75% Lu and 25% Ca", "family": "dipole layers between amorphous silica and largely crystalline hafnia", "design": {"dopant": "Ca", "codopant": "Lu", "share": 75}, "added_cations_1e14_per_cm2": {"Ca": 1.81, "Lu": 5.44}, "method": "Learned potentials made this structure. NEP89 quenched the two films, and PET-MAD relaxed them, and then, with every mass set to 25 u, melted the middle of the stack at 5000 K, held it at 3200 K for 4.5 ps, cooled it to 1400 K in 9 ps and then to 100 K, and relaxed it. r²SCAN in our DFT code at 500 eV (PAW, Γ point, dipole correction) then relaxed it for up to 12 steps, towards 0.12 eV/Å. Atoms tagged 0 stayed where the potentials put them, and those tagged 2 moved as one body. The undoped stacks' and crystalline oxides' values were calculated beforehand in our DFT code, with the same PAW files. A threshold shift is the vacuum step of a blank, which is the same stack with a layer of HfO₂, less this stack's.", "check_against_measurements": {"summary": "This method missed its check against measured shifts twice. At first, against the stack with no layer, only three of La, Al, Y, Mg and Sc had the right sign, where four were asked. The blank was brought in after that, and Ti, Ta, Sr and three lanthanides were tried, the last with Y standing in for them in the melt. Differences between layers were then 0.32 V off (root mean square), where 0.25 was allowed and predicting no change gives 0.44. Against the blank, ten of the 11 shifts were too negative, and two of the three measured as positive weren't reproduced. The most negative shift was about twice the largest reported for it, and for the four new elements with negative measured shifts, differences were no better than predicting none. So the check supports a large change's direction, and not its size. Most measured doses are unknown, and two values are inferred from abstracts. The other elements, and the gap, thickness and energy, are unchecked.", "properties": {"threshold shift": {"bar": "missed, with differences between layers 0.32 V off, where 0.25 was allowed and predicting no change gives 0.44, and two of three measured positive shifts not reproduced", "least_change_taken_as_resolved": "0.75 V"}}}, "limits": "There is no silicon channel, gate metal or fixed charge, and the layer was put at the interface by hand. The potentials have no explicit long-range electrostatics. PET-MAD's energies favour large dipoles more than r²SCAN's do, so it probably exaggerates differences between layers. The slab's free faces can set its gap. The melt's height is fixed by an assumed volume for each oxide, which the added thickness mostly repeats.", "zero_of_the_shifts": "The blank only adds HfO₂ to HfO₂, which should shift nothing, yet its vacuum step lies 0.26 ± 0.05 V from that of the stack with no layer, for an unknown cause. So the zero of these shifts is unsure by about that much, and those from the blank were mostly more negative than the measured ones.", "cells": 128, "threshold_shift_V": {"mean": -0.442, "standard_error": 0.078}, "added_thickness_angstrom": {"mean": 2.326, "standard_error": 0.021}, "slab_gap_r2SCAN_plus_HSE06_opening_eV": {"mean": 4.879, "standard_error": 0.045}, "energy_per_cation_from_crystalline_oxide_eV": {"mean": -0.07, "standard_error": 0.03}, "single_cells_shifts_V": [0.25, -0.19, -0.94, 0.06, -1.38, -1.2, 1.23, 0.9, -0.14, -1.59, -1.35, -1.04, -1.99, -1.21, -0.57, 0.35, -0.01, -1.62, -1.31, -1.63, -1.09, -0.82, -0.58, -0.33, -0.78, -0.43, -0.39, 0.87, 0.21, -1.83, -0.3, 0.68, -1.79, -0.29, 1.69, 0.15, -0.52, 0.41, -0.49, -0.59, 0.16, -0.06, -0.11, -0.68, -0.38, 1.29, 1.31, -0.9, -1.27, 0.21, -0.53, -0.31, 0.75, 0.49, 0.25, -0.18, -1.08, -1.55, 0.2, 0.13, -1.37, -0.63, -1.08, -1.37, -0.15, -0.74, -0.68, 0.78, -0.21, 0.74, -1.19, -2.01, 1.53, 1.55, -1.22, 0.61, -1.61, -0.32, -0.02, -0.2, -2.09, -1.0, -1.59, 0.24, -0.12, -0.96, -0.11, -0.14, 0.99, -0.96, 0.67, -2.68, -1.16, -1.23, -0.76, -0.49, -0.94, 0.06, -0.77, -0.86, -1.22, -1.76, -2.1, -1.12, -0.46, -0.27, -0.37, -0.16, -2.34, 0.4, 1.13, -0.31, 0.47, -0.75, 0.14, 0.11, -0.53, 0.43, -0.95, -0.98, -0.15, 0.66, 0.47, -1.16, -0.49, -1.13, -1.05, 0.25], "report": "Means over 128 cells, each ± its standard error. Learned potentials melted, quenched and relaxed them, and r²SCAN relaxed their middles further.\nThreshold shift from the blank: −0.44 ± 0.08 V. Single cells scatter by 0.88 V, with quartiles of −1.09, −0.45 and +0.16 V.\nThat is a dipole of −0.16 ± 0.03 D for each added cation, counted positive where the hafnia's side is positive.\nFrom the stack with no layer, the shift would be −0.18 ± 0.09 V. The check against measurements didn't settle which zero is better.\nFormal ionic charges on the same atoms, with no electronic screening, would give −0.44 ± 0.28 V from the blank.\nIn 4 of the cells, HSE06 at fixed atoms moves the shift by −0.03 ± 0.01 V. That isn't included.\nNo measured shift was compared for Ca.\nNo measured shift was compared for Lu.\nCa: effective coordination number 4.8, with Ca–O bonds of 2.35 Å. Of its oxygens, 59% also bind Si and 46% Hf. Its depths have a standard deviation of 2.4 Å.\nLu: effective coordination number 5.1, with Lu–O bonds of 2.20 Å. Of its oxygens, 50% also bind Si and 57% Hf. Its depths have a standard deviation of 2.0 Å.\nAgainst the stack with no layer, Si–O–Si bridges change by −3.3 ± 0.2 a cell, and oxygens on just one Si by +6.8 ± 0.4. Against the blank, whose HfO₂ itself opens about two bridges, they change by −1.3 ± 0.2 and +2.7 ± 0.4.\nThickness added to the stack with no layer: +2.33 ± 0.02 Å. The melt was held 2.42 Å taller, by an assumed 33.4 Å³ for each added cation with its oxygen, so this thickness mostly repeats an input.\nGap of the whole slab: 4.88 ± 0.05 eV, against 5.09 in the blank. It is r²SCAN's mean of 3.80 eV, plus the 1.08 eV that HSE06 adds in 4 of the cells.\nIn r²SCAN the highest filled state lies 92% on O, with 23% in the two unmelted outer layers. In r²SCAN the lowest empty state lies 48% on O, 40% on Hf, 7% on Si, with 62% in the two unmelted outer layers. A state's shares are as our DFT code divides it among the atoms, and another division would give other shares.\nEnergy to take in a cation from CaO (space group 225, relaxed in r²SCAN in VASP) and Lu₂O₃ (space group 206, relaxed in r²SCAN in VASP): −0.07 ± 0.03 eV. It includes what the fast quench leaves in the glass.\nr²SCAN's root mean square force on the melted atoms was 0.21 eV/Å before it relaxed them. The largest force left in a cell has a median of 0.10 eV/Å, and is at most 2.67.", "run_times": ["melt and quench of 2 cells with the learned potential PET-MAD, 64 runs (163 atoms): 2,431 to 6,362 s each on 4 vCPUs (AMD EPYC, Intel Xeon).", "r²SCAN relaxation in our DFT code, 128 runs (163 atoms): 152 to 1,458 s each on 16 vCPUs (AMD EPYC, Intel Xeon).", "HSE06 single point in our DFT code, 4 runs (163 atoms): 861 to 1,273 s each on 16 vCPUs (AMD EPYC, Intel Xeon)."]}